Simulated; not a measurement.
{"formula": "Sc4PS4", "space_group": "I4/m", "property": "relaxed structure and formation energy", "method": {"name": "r²SCAN", "program": "dft", "known_error": "On compounds other than oxides and halides in our tests, it missed measured formation enthalpies by 0.06 eV per atom and volumes by 1.6% on average. Its competing phases and elements may have used any of our builds. Put on one zero, their energies agreed within 0.13 meV per atom in nine of ten, but about one magnetic run in fifty ended in another state."}, "notes": ["A learned potential took the relaxation's first steps, and DFT finished it. No distortion of lower symmetry was looked for, except any that an order of spins or orbitals brings, so the crystal may be unstable against one.", "The hull is built from a list of measured and predicted phases of these elements, in the same method. Most of those were relaxed by a learned potential and then loosely by DFT, which in a few left the potential's cell as it was.", "In our tests the cohesive energies of 22 transition metals missed by 0.4 eV per atom on average, and a compound carries its elements' errors in proportion.", "The states at the Fermi level are averaged over about 0.1 eV.", "The formation energy is relative to hcp Sc (ferromagnetic in r²SCAN, unlike the real metal; the moments lower that metal by about 40 meV per Sc atom), black P (measured enthalpies usually start from red P or else from white P, which lies higher) and orthorhombic S₈.", "Our list of phases has no other structure of this formula, so none was compared."], "values": {"formation_energy_eV_per_atom": -2.025, "energy_above_hull_meV_per_atom": 83, "cohesive_energy_eV_per_atom": 5.5, "band_gap_eV": 0.0, "states_at_fermi_level_per_eV_per_atom": 0.28, "unenhanced_sommerfeld_coefficient_mJ_per_K2_per_mol_of_atoms": 0.65, "density_g_per_cm3": 3.15, "volume_Å3_per_atom": 19.87, "magnetic_order": "none", "dimensions_of_bonding": 3, "is_polar": false, "nearest_neighbours_Å": {"Sc–P": 2.53, "Sc–S": 2.58}, "neighbours": {"Sc": "1 P at 2.53 Å and 5 S at 2.58 to 2.69 Å [ScPS₅ octahedron, angles 86 to 93°]", "P": "4 Sc at 2.53 Å", "S": "5 Sc at 2.58 to 2.69 Å"}, "shortest_distances_of_other_pairs_Å": {"Sc–Sc": 3.58}, "lowest_mixture_of_other_formulas": [{"formula": "Sc3S4", "space_group": "C2/m", "share_of_atoms": 0.583, "formation_energy_eV_per_atom": -2.217, "structure_is_by_analogy": true}, {"formula": "Sc5P4S", "space_group": "I4/m", "share_of_atoms": 0.278, "formation_energy_eV_per_atom": -1.831, "structure_is_from": "Alexandria"}, {"formula": "Sc2S3", "space_group": "Fddd", "share_of_atoms": 0.139, "formation_energy_eV_per_atom": -2.197, "structure_is_from": "the Materials Project"}], "energy_above_that_mixture_meV_per_atom": 83}, "structure": {"cell": {"a": 8.275, "c": 5.222}, "sites": [["Sc", "8h", 0.0999, 0.2895, 0], ["P", "2a", 0, 0, 0], ["S", "8h", 0.1923, 0.6008, 0]], "relaxed_in": "r²SCAN", "before_relaxation": {"source": "a calculated one from the Alexandria database", "space_group": "I4/m", "cell": {"a": 8.271, "c": 5.237}, "sites": [["Sc", "8h", 0.0994, 0.2907, 0], ["P", "2a", 0, 0, 0], ["S", "8h", 0.194, 0.6007, 0]]}}, "notes_on_the_results": {"notes": ["Through its 1 P and 5 S, Sc shares edges with 9 Sc, and corners with 5 Sc (Sc–P/S–Sc 173 to 180°).", "No lower state came from starting with parallel spins."]}, "run_times": {"relaxation_and_ground_state": ["The learned potential PET-MAD, first guess at the structure, which DFT may not use (9 atoms): 16 s on 4 vCPUs (AMD EPYC).", "r²SCAN single point, 5 runs (9 atoms): from 7 s (48 k-points, spin-polarised) to 14 s (500 k-points) on 4 vCPUs (AMD EPYC), summing to 46 s.", "r²SCAN relaxation (9 atoms, 256 k-points, 5 steps): 6 s on 16 vCPUs (Intel Xeon).", "r²SCAN single point with band energies (9 atoms, 256 k-points, bands at 191 k-points): 8 s on 16 vCPUs (AMD EPYC).", "Together these used 7.9 vCPU-minutes."]}}